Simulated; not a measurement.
{"series": "Zr on In in In₂O₃", "what_changes": "the dopant's concentration, and with it the shape of its ordered array", "about": "These values are gathered from the members' own records, and the series may have further members that aren't given here. A pair of members is compared in the methods that have both. The methods disagree on it if two put it in opposite orders, each by more than any stated margin, and it's otherwise too close to tell if one is within that margin. Signs are counted likewise. A percentage is null where the mean size is within the margin. Agreement between methods doesn't show that they're right.", "quantities": [{"quantity": "free electrons for each dopant, with holes negative", "methods_and_checks": ["Plane-wave PAW calculations in VASP 6.6.1 (our patched build) of ordered supercells with the undoped lattice, on r²SCAN's structures (with rVV10 in a layered host), with no spin–orbit coupling. Our own script unfolds their bands onto the host's."], "members": [{"member": "1.56% of the In sites (4.8×10²⁰ cm⁻³)", "note": "It takes the site In 24d, beside 6 O. Another site or form lies close, and the other methods might prefer it. ", "r²SCAN": 1.0, "TASK": 1.0, "LAK": 1.0}, {"member": "3.12% of the In sites (9.5×10²⁰ cm⁻³)", "note": "It takes the site In 24d, beside 6 O. Another site or form lies close, and the other methods might prefer it. ", "HSE06": 1.0, "r²SCAN": 1.0, "TASK": 1.0, "LAK": 1.0}, {"member": "6.25% of the In sites (1.9×10²¹ cm⁻³)", "note": "It takes the site In 24d, beside 6 O. Another site or form lies close, and the other methods might prefer it. ", "HSE06": 1.0, "r²SCAN": 1.0, "TASK": 1.0, "LAK": 1.0}], "agreement": {"margin": 0.15, "all methods": {"on_each_member's_sign": {"agree": 3, "disagree": 0}, "on_each_pair's_order": {"agree": 0, "disagree": 0, "too_close_to_tell": 3}}, "TASK against r²SCAN": {"on_each_member's_sign": {"agree": 3, "disagree": 0}, "on_each_pair's_order": {"agree": 0, "disagree": 0, "too_close_to_tell": 3}, "mean_difference": 0.0, "mean_absolute_difference_as_percent_of_the_mean_size": 0.0, "mean_absolute_difference_in_changes_between_members_as_percent_of_their_mean_size": null}, "LAK against r²SCAN": {"on_each_member's_sign": {"agree": 3, "disagree": 0}, "on_each_pair's_order": {"agree": 0, "disagree": 0, "too_close_to_tell": 3}, "mean_difference": 0.0, "mean_absolute_difference_as_percent_of_the_mean_size": 0.0, "mean_absolute_difference_in_changes_between_members_as_percent_of_their_mean_size": null}, "HSE06 against r²SCAN": {"on_each_member's_sign": {"agree": 2, "disagree": 0}, "on_each_pair's_order": {"agree": 0, "disagree": 0, "too_close_to_tell": 1}, "mean_difference": 0.0, "mean_absolute_difference_as_percent_of_the_mean_size": 0.0, "mean_absolute_difference_in_changes_between_members_as_percent_of_their_mean_size": null}}}, {"quantity": "the change in the gap between the host's band edges, at the undoped lattice, in eV", "methods_and_checks": ["Plane-wave PAW calculations in VASP 6.6.1 (our patched build) of ordered supercells with the undoped lattice, on r²SCAN's structures (with rVV10 in a layered host), with no spin–orbit coupling. Our own script unfolds their bands onto the host's. None of these functionals has the carriers' dynamical screening, which narrows a real doped crystal's gap, and only the hybrid has part of their exchange. The gap's narrowing by carriers missed our check: for Si in β-Ga₂O₃ and Zn in GaAs, HSE06 gave only about 12% of that inferred from measurements, and the meta-GGAs about 5%. For 11 isovalent dopants in tetrahedral hosts and In₂O₃, HSE06's change of gap, with the lattice free, always had the measured sign, and a median error of 0.02 eV, or 18% (15 to 34% in the meta-GGAs). It missed our check on the differences between one host's dopants. The array's shape matters. For 147 dopants in two shapes of cell, scaled to one concentration, r²SCAN's change of gap differed by a median of 0.012 eV (28% of it), and for one in ten by over 0.04 eV, or more than its own size. The edges are the host's own, at 0.19 of the way from Γ to H and at Γ, and each is the mean of any states that the dopant splits, at one k-point of the cell. Its own states, a split-off one or another valley may lie further into the gap."], "members": [{"member": "1.56% of the In sites (4.8×10²⁰ cm⁻³)", "note": "It takes the site In 24d, beside 6 O. Another site or form lies close, and the other methods might prefer it. ", "r²SCAN": 0.046, "TASK": 0.03, "LAK": 0.049}, {"member": "3.12% of the In sites (9.5×10²⁰ cm⁻³)", "note": "It takes the site In 24d, beside 6 O. Another site or form lies close, and the other methods might prefer it. ", "HSE06": 0.013, "r²SCAN": 0.1, "TASK": 0.069, "LAK": 0.107}, {"member": "6.25% of the In sites (1.9×10²¹ cm⁻³)", "note": "It takes the site In 24d, beside 6 O. Another site or form lies close, and the other methods might prefer it. ", "HSE06": 0.052, "r²SCAN": 0.216, "TASK": 0.164, "LAK": 0.228}], "agreement": {"margin": 0.01, "all methods": {"on_each_member's_sign": {"agree": 3, "disagree": 0}, "on_each_pair's_order": {"agree": 3, "disagree": 0}}, "TASK against r²SCAN": {"on_each_member's_sign": {"agree": 3, "disagree": 0}, "on_each_pair's_order": {"agree": 3, "disagree": 0}, "mean_difference": -0.033, "mean_absolute_difference_as_percent_of_the_mean_size": 27.3, "mean_absolute_difference_in_changes_between_members_as_percent_of_their_mean_size": 21.2}, "LAK against r²SCAN": {"on_each_member's_sign": {"agree": 3, "disagree": 0}, "on_each_pair's_order": {"agree": 3, "disagree": 0}, "mean_difference": 0.00733, "mean_absolute_difference_as_percent_of_the_mean_size": 6.1, "mean_absolute_difference_in_changes_between_members_as_percent_of_their_mean_size": 5.3}, "HSE06 against r²SCAN": {"on_each_member's_sign": {"agree": 2, "disagree": 0}, "on_each_pair's_order": {"agree": 1, "disagree": 0}, "mean_difference": -0.126, "mean_absolute_difference_as_percent_of_the_mean_size": 79.4, "mean_absolute_difference_in_changes_between_members_as_percent_of_their_mean_size": 66.4}}}, {"quantity": "the change in the gap once the lattice is free, in eV", "methods_and_checks": ["Plane-wave PAW calculations in VASP 6.6.1 (our patched build) of ordered supercells with the undoped lattice, on r²SCAN's structures (with rVV10 in a layered host), with no spin–orbit coupling. Our own script unfolds their bands onto the host's. None of these functionals has the carriers' dynamical screening, which narrows a real doped crystal's gap, and only the hybrid has part of their exchange. The gap's narrowing by carriers missed our check: for Si in β-Ga₂O₃ and Zn in GaAs, HSE06 gave only about 12% of that inferred from measurements, and the meta-GGAs about 5%. For 11 isovalent dopants in tetrahedral hosts and In₂O₃, HSE06's change of gap, with the lattice free, always had the measured sign, and a median error of 0.02 eV, or 18% (15 to 34% in the meta-GGAs). It missed our check on the differences between one host's dopants. The array's shape matters. For 147 dopants in two shapes of cell, scaled to one concentration, r²SCAN's change of gap differed by a median of 0.012 eV (28% of it), and for one in ten by over 0.04 eV, or more than its own size. The edges are the host's own, at 0.19 of the way from Γ to H and at Γ, and each is the mean of any states that the dopant splits, at one k-point of the cell. Its own states, a split-off one or another valley may lie further into the gap. To that is added the undoped host's change of gap, in r²SCAN, under the strain that would free the doped cell."], "members": [{"member": "1.56% of the In sites (4.8×10²⁰ cm⁻³)", "note": "It takes the site In 24d, beside 6 O. Another site or form lies close, and the other methods might prefer it. ", "r²SCAN": 0.033, "TASK": 0.017, "LAK": 0.037}, {"member": "3.12% of the In sites (9.5×10²⁰ cm⁻³)", "note": "It takes the site In 24d, beside 6 O. Another site or form lies close, and the other methods might prefer it. ", "HSE06": -0.012, "r²SCAN": 0.075, "TASK": 0.044, "LAK": 0.082}, {"member": "6.25% of the In sites (1.9×10²¹ cm⁻³)", "note": "It takes the site In 24d, beside 6 O. Another site or form lies close, and the other methods might prefer it. ", "HSE06": 0.003, "r²SCAN": 0.167, "TASK": 0.115, "LAK": 0.179}], "agreement": {"margin": 0.01, "all methods": {"on_each_member's_sign": {"agree": 1, "disagree": 1, "too_close_to_tell": 1}, "on_each_pair's_order": {"agree": 3, "disagree": 0}}, "TASK against r²SCAN": {"on_each_member's_sign": {"agree": 3, "disagree": 0}, "on_each_pair's_order": {"agree": 3, "disagree": 0}, "mean_difference": -0.033, "mean_absolute_difference_as_percent_of_the_mean_size": 36.0, "mean_absolute_difference_in_changes_between_members_as_percent_of_their_mean_size": 26.9}, "LAK against r²SCAN": {"on_each_member's_sign": {"agree": 3, "disagree": 0}, "on_each_pair's_order": {"agree": 3, "disagree": 0}, "mean_difference": 0.00767, "mean_absolute_difference_as_percent_of_the_mean_size": 8.4, "mean_absolute_difference_in_changes_between_members_as_percent_of_their_mean_size": 6.0}, "HSE06 against r²SCAN": {"on_each_member's_sign": {"agree": 0, "disagree": 1, "too_close_to_tell": 1}, "on_each_pair's_order": {"agree": 1, "disagree": 0}, "mean_difference": -0.126, "mean_absolute_difference_as_percent_of_the_mean_size": 103.7, "mean_absolute_difference_in_changes_between_members_as_percent_of_their_mean_size": 83.7}}}, {"quantity": "the Fermi level's depth into the conduction band, in eV", "methods_and_checks": ["Plane-wave PAW calculations in VASP 6.6.1 (our patched build) of ordered supercells with the undoped lattice, on r²SCAN's structures (with rVV10 in a layered host), with no spin–orbit coupling. Our own script unfolds their bands onto the host's. The rise of the absorption edge, or of the Fermi level over the valence edge, missed our check: for 10 donors in oxides and GaN, HSE06's was always above the measured one, by a median of 0.24 eV, or 82%, and the meta-GGAs' by 0.23 to 0.29 eV. It had the right order in 39 of the 41 pairs of one lab's samples that differ by over 0.05 eV. Between two shapes of cell, for 120 donors and acceptors in r²SCAN, the dopant's effect on the Fermi level differed by a median of 0.006 eV (2% of its depth), and for one in ten by over 0.04 eV (9%). Its effect on the mass differed by under 4% of the mass for nine in ten."], "members": [{"member": "1.56% of the In sites (4.8×10²⁰ cm⁻³)", "note": "It takes the site In 24d, beside 6 O. Another site or form lies close, and the other methods might prefer it. ", "r²SCAN": 0.825, "TASK": 0.744, "LAK": 0.795}, {"member": "3.12% of the In sites (9.5×10²⁰ cm⁻³)", "note": "It takes the site In 24d, beside 6 O. Another site or form lies close, and the other methods might prefer it. ", "HSE06": 1.183, "r²SCAN": 1.162, "TASK": 1.076, "LAK": 1.127}, {"member": "6.25% of the In sites (1.9×10²¹ cm⁻³)", "note": "It takes the site In 24d, beside 6 O. Another site or form lies close, and the other methods might prefer it. ", "HSE06": 1.647, "r²SCAN": 1.566, "TASK": 1.482, "LAK": 1.532}], "agreement": {"margin": 0.03, "all methods": {"on_each_member's_sign": {"agree": 3, "disagree": 0}, "on_each_pair's_order": {"agree": 3, "disagree": 0}}, "TASK against r²SCAN": {"on_each_member's_sign": {"agree": 3, "disagree": 0}, "on_each_pair's_order": {"agree": 3, "disagree": 0}, "mean_difference": -0.0837, "mean_absolute_difference_as_percent_of_the_mean_size": 7.1, "mean_absolute_difference_in_changes_between_members_as_percent_of_their_mean_size": 0.7}, "LAK against r²SCAN": {"on_each_member's_sign": {"agree": 3, "disagree": 0}, "on_each_pair's_order": {"agree": 3, "disagree": 0}, "mean_difference": -0.033, "mean_absolute_difference_as_percent_of_the_mean_size": 2.8, "mean_absolute_difference_in_changes_between_members_as_percent_of_their_mean_size": 0.7}, "HSE06 against r²SCAN": {"on_each_member's_sign": {"agree": 2, "disagree": 0}, "on_each_pair's_order": {"agree": 1, "disagree": 0}, "mean_difference": 0.051, "mean_absolute_difference_as_percent_of_the_mean_size": 3.7, "mean_absolute_difference_in_changes_between_members_as_percent_of_their_mean_size": 14.9}}}, {"quantity": "the electrons' optical mass, in free electron masses", "methods_and_checks": ["Plane-wave PAW calculations in VASP 6.6.1 (our patched build) of ordered supercells with the undoped lattice, on r²SCAN's structures (with rVV10 in a layered host), with no spin–orbit coupling. Our own script unfolds their bands onto the host's. The masses missed our check against measured plasma energies: for 10 pairs of host and dopant, HSE06's median error was 32%, and the meta-GGAs' 19 to 34%. In HSE06, Mo in In₂O₃ got no mass, and counts as a miss. P in Ge was within 1%, Sn in In₂O₃ about 10% too light, C in GaAs 45% too heavy, and Nb in SrTiO₃ 65% too light. Two labs' masses for Al in ZnO themselves differ by a factor of 1.8. Between two shapes of cell, for 120 donors and acceptors in r²SCAN, the dopant's effect on the Fermi level differed by a median of 0.006 eV (2% of its depth), and for one in ten by over 0.04 eV (9%). Its effect on the mass differed by under 4% of the mass for nine in ten."], "members": [{"member": "1.56% of the In sites (4.8×10²⁰ cm⁻³)", "note": "It takes the site In 24d, beside 6 O. Another site or form lies close, and the other methods might prefer it. ", "r²SCAN": 0.334, "TASK": 0.35, "LAK": 0.34}, {"member": "3.12% of the In sites (9.5×10²⁰ cm⁻³)", "note": "It takes the site In 24d, beside 6 O. Another site or form lies close, and the other methods might prefer it. ", "HSE06": 0.377, "r²SCAN": 0.399, "TASK": 0.405, "LAK": 0.402}, {"member": "6.25% of the In sites (1.9×10²¹ cm⁻³)", "note": "It takes the site In 24d, beside 6 O. Another site or form lies close, and the other methods might prefer it. ", "HSE06": 0.445, "r²SCAN": 0.484, "TASK": 0.485, "LAK": 0.484}], "agreement": {"margin": 0.04, "all methods": {"on_each_member's_sign": {"agree": 3, "disagree": 0}, "on_each_pair's_order": {"agree": 3, "disagree": 0}}, "TASK against r²SCAN": {"on_each_member's_sign": {"agree": 3, "disagree": 0}, "on_each_pair's_order": {"agree": 3, "disagree": 0}, "mean_difference": 0.00767, "mean_absolute_difference_as_percent_of_the_mean_size": 1.9, "mean_absolute_difference_in_changes_between_members_as_percent_of_their_mean_size": 10.0}, "LAK against r²SCAN": {"on_each_member's_sign": {"agree": 3, "disagree": 0}, "on_each_pair's_order": {"agree": 3, "disagree": 0}, "mean_difference": 0.003, "mean_absolute_difference_as_percent_of_the_mean_size": 0.7, "mean_absolute_difference_in_changes_between_members_as_percent_of_their_mean_size": 4.0}, "HSE06 against r²SCAN": {"on_each_member's_sign": {"agree": 2, "disagree": 0}, "on_each_pair's_order": {"agree": 1, "disagree": 0}, "mean_difference": -0.0305, "mean_absolute_difference_as_percent_of_the_mean_size": 6.9, "mean_absolute_difference_in_changes_between_members_as_percent_of_their_mean_size": 20.0}}}, {"quantity": "the electrons' optical mass over that of the undoped host's rigid bands with as many, less one, in %", "methods_and_checks": ["Plane-wave PAW calculations in VASP 6.6.1 (our patched build) of ordered supercells with the undoped lattice, on r²SCAN's structures (with rVV10 in a layered host), with no spin–orbit coupling. Our own script unfolds their bands onto the host's. Between two shapes of cell, for 120 donors and acceptors in r²SCAN, the dopant's effect on the Fermi level differed by a median of 0.006 eV (2% of its depth), and for one in ten by over 0.04 eV (9%). Its effect on the mass differed by under 4% of the mass for nine in ten."], "members": [{"member": "1.56% of the In sites (4.8×10²⁰ cm⁻³)", "note": "It takes the site In 24d, beside 6 O. Another site or form lies close, and the other methods might prefer it. ", "r²SCAN": 2.0, "TASK": 2.0, "LAK": 2.0}, {"member": "3.12% of the In sites (9.5×10²⁰ cm⁻³)", "note": "It takes the site In 24d, beside 6 O. Another site or form lies close, and the other methods might prefer it. ", "HSE06": 1.0, "r²SCAN": 3.0, "TASK": 2.0, "LAK": 3.0}, {"member": "6.25% of the In sites (1.9×10²¹ cm⁻³)", "note": "It takes the site In 24d, beside 6 O. Another site or form lies close, and the other methods might prefer it. ", "HSE06": 1.0, "r²SCAN": 5.0, "TASK": 5.0, "LAK": 5.0}], "agreement": {"margin": 8.0, "all methods": {"on_each_member's_sign": {"agree": 0, "disagree": 0, "too_close_to_tell": 3}, "on_each_pair's_order": {"agree": 0, "disagree": 0, "too_close_to_tell": 3}}, "TASK against r²SCAN": {"on_each_member's_sign": {"agree": 0, "disagree": 0, "too_close_to_tell": 3}, "on_each_pair's_order": {"agree": 0, "disagree": 0, "too_close_to_tell": 3}, "mean_difference": -0.333, "mean_absolute_difference_as_percent_of_the_mean_size": null, "mean_absolute_difference_in_changes_between_members_as_percent_of_their_mean_size": null}, "LAK against r²SCAN": {"on_each_member's_sign": {"agree": 0, "disagree": 0, "too_close_to_tell": 3}, "on_each_pair's_order": {"agree": 0, "disagree": 0, "too_close_to_tell": 3}, "mean_difference": 0.0, "mean_absolute_difference_as_percent_of_the_mean_size": null, "mean_absolute_difference_in_changes_between_members_as_percent_of_their_mean_size": null}, "HSE06 against r²SCAN": {"on_each_member's_sign": {"agree": 0, "disagree": 0, "too_close_to_tell": 2}, "on_each_pair's_order": {"agree": 0, "disagree": 0, "too_close_to_tell": 1}, "mean_difference": -3.0, "mean_absolute_difference_as_percent_of_the_mean_size": null, "mean_absolute_difference_in_changes_between_members_as_percent_of_their_mean_size": null}}}, {"quantity": "the rise of the vertical absorption edge with electrons, at the undoped lattice, in eV", "methods_and_checks": ["Plane-wave PAW calculations in VASP 6.6.1 (our patched build) of ordered supercells with the undoped lattice, on r²SCAN's structures (with rVV10 in a layered host), with no spin–orbit coupling. Our own script unfolds their bands onto the host's. None of these functionals has the carriers' dynamical screening, which narrows a real doped crystal's gap, and only the hybrid has part of their exchange. The rise of the absorption edge, or of the Fermi level over the valence edge, missed our check: for 10 donors in oxides and GaN, HSE06's was always above the measured one, by a median of 0.24 eV, or 82%, and the meta-GGAs' by 0.23 to 0.29 eV. It had the right order in 39 of the 41 pairs of one lab's samples that differ by over 0.05 eV."], "members": [{"member": "1.56% of the In sites (4.8×10²⁰ cm⁻³)", "note": "It takes the site In 24d, beside 6 O. Another site or form lies close, and the other methods might prefer it. ", "r²SCAN": 0.876, "TASK": 0.78, "LAK": 0.848}, {"member": "3.12% of the In sites (9.5×10²⁰ cm⁻³)", "note": "It takes the site In 24d, beside 6 O. Another site or form lies close, and the other methods might prefer it. ", "HSE06": 1.207, "r²SCAN": 1.274, "TASK": 1.159, "LAK": 1.244}, {"member": "6.25% of the In sites (1.9×10²¹ cm⁻³)", "note": "It takes the site In 24d, beside 6 O. Another site or form lies close, and the other methods might prefer it. ", "HSE06": 1.72, "r²SCAN": 1.804, "TASK": 1.672, "LAK": 1.78}], "agreement": {"margin": 0.03, "all methods": {"on_each_member's_sign": {"agree": 3, "disagree": 0}, "on_each_pair's_order": {"agree": 3, "disagree": 0}}, "TASK against r²SCAN": {"on_each_member's_sign": {"agree": 3, "disagree": 0}, "on_each_pair's_order": {"agree": 3, "disagree": 0}, "mean_difference": -0.114, "mean_absolute_difference_as_percent_of_the_mean_size": 8.7, "mean_absolute_difference_in_changes_between_members_as_percent_of_their_mean_size": 3.9}, "LAK against r²SCAN": {"on_each_member's_sign": {"agree": 3, "disagree": 0}, "on_each_pair's_order": {"agree": 3, "disagree": 0}, "mean_difference": -0.0273, "mean_absolute_difference_as_percent_of_the_mean_size": 2.1, "mean_absolute_difference_in_changes_between_members_as_percent_of_their_mean_size": 0.6}, "HSE06 against r²SCAN": {"on_each_member's_sign": {"agree": 2, "disagree": 0}, "on_each_pair's_order": {"agree": 1, "disagree": 0}, "mean_difference": -0.0755, "mean_absolute_difference_as_percent_of_the_mean_size": 4.9, "mean_absolute_difference_in_changes_between_members_as_percent_of_their_mean_size": 3.2}}}, {"quantity": "the lattice's mean linear strain over the dopants' density, in Å³", "methods_and_checks": ["r²SCAN in VASP 6.6.1 (our patched build): the stress of an ordered supercell, relaxed at the undoped lattice, over the host's stiffness. Against measured lattices, for 17 dopants in Si, Ge, diamond, GaAs, GaSb and two oxides, the median error in the strain over the dopants' density was 0.25 Å³, or 9%, with every sign right, which passed our check. In those oxides, Nb's in SrTiO₃ was 1% too large, and Sn's in In₂O₃ 37% too small. It has no layered host."], "members": [{"member": "1.56% of the In sites (4.8×10²⁰ cm⁻³)", "note": "It takes the site In 24d, beside 6 O. Another site or form lies close, and the other methods might prefer it. ", "r²SCAN": 1.56}, {"member": "3.12% of the In sites (9.5×10²⁰ cm⁻³)", "note": "It takes the site In 24d, beside 6 O. Another site or form lies close, and the other methods might prefer it. ", "r²SCAN": 1.54}, {"member": "6.25% of the In sites (1.9×10²¹ cm⁻³)", "note": "It takes the site In 24d, beside 6 O. Another site or form lies close, and the other methods might prefer it. ", "r²SCAN": 1.52}]}]}